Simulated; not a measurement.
{"series": "Core levels after adsorption of aniline on monoclinic HfO₂(001)", "what_changes": "how the surface is ended", "about": "These values are gathered from the members' own records, and the series may have further members that aren't given here. A pair of members is compared in the methods that have both. The methods disagree on it if two put it in opposite orders, each by more than any stated margin, and it's otherwise too close to tell if one is within that margin. Signs are counted likewise. A percentage is null where the mean size is within the margin. Agreement between methods doesn't show that they're right.", "quantities": [{"quantity": "N 1s binding energy from the clean face's vacuum level, in eV", "methods_and_checks": ["Plane-wave PAW DFT in VASP 6.6.1, as the difference of total energies with and without a core hole, corrected on a surface for the hole's periodic images. Each functional takes the same structure, which r²SCAN+rVV10 in our DFT code relaxed, mostly from a learned potential's proposal. Each element's binding energies are tied to one measured line, so the functionals' agreement on their size shows little, and it's their changes between members that test them. The runs have a frozen core, and on our test molecules r²SCAN's 2p shifts of Al, Si, P and S were on average 6 to 7% larger than all-electron PySCF's, by up to 0.6 eV, and some metals' were off by as large a share or more. A small shift whose initial- and final-state parts nearly cancel can be off by a larger one. A member with unlike atoms of an element gives the sort that its note names. Unless the quantity names an element, that atom can be of another element from one member to the next, as the one that binds comes first. Outside metals each face has its own zero, its vacuum level, so a change of binding energy between faces includes that of their potentials, and spectra wouldn't show it as it stands. Members can differ in their site and coverage, and their own records have the known errors."], "members": [{"member": "bare monoclinic HfO₂(001)", "note": "1s of N in aniline, bonded to 2 H and C, and to Hf of the surface; its sort is unchecked against measurements", "r²SCAN": 405.77, "HSE06": 405.83, "PBEsol": 405.73}, {"member": "fluorinated monoclinic HfO₂(001), with 7.6 bridging F per nm²", "note": "1s of N in aniline, bonded to 2 H and C, and to Hf of the surface; its sort is unchecked against measurements", "r²SCAN": 405.91, "HSE06": 405.97, "PBEsol": 405.87}, {"member": "aminated monoclinic HfO₂(001), with 3.8 bridging NH₂ and 3.8 bridging OH per nm²", "note": "1s of N in aniline, bonded to 2 H and C, and to Hf of the surface; its sort is unchecked against measurements", "r²SCAN": 404.45, "HSE06": 404.49, "PBEsol": 404.4}, {"member": "hydroxylated monoclinic HfO₂(001), with 7.6 bridging OH per nm²", "note": "1s of N in aniline, bonded to 2 H and C, and to Hf of the surface; its sort is unchecked against measurements", "r²SCAN": 404.96, "HSE06": 405.03, "PBEsol": 404.91}], "agreement": {"margin": 0.1, "all methods": {"on_each_member's_sign": {"agree": 4, "disagree": 0}, "on_each_pair's_order": {"agree": 6, "disagree": 0}}, "HSE06 against r²SCAN": {"on_each_member's_sign": {"agree": 4, "disagree": 0}, "on_each_pair's_order": {"agree": 6, "disagree": 0}, "mean_difference": 0.0575, "mean_absolute_difference_as_percent_of_the_mean_size": 0.0, "mean_absolute_difference_in_changes_between_members_as_percent_of_their_mean_size": 1.7}, "PBEsol against r²SCAN": {"on_each_member's_sign": {"agree": 4, "disagree": 0}, "on_each_pair's_order": {"agree": 6, "disagree": 0}, "mean_difference": -0.045, "mean_absolute_difference_as_percent_of_the_mean_size": 0.0, "mean_absolute_difference_in_changes_between_members_as_percent_of_their_mean_size": 0.8}}}, {"quantity": "shift from free aniline's N bonded to 2 H and C, in eV", "methods_and_checks": ["Plane-wave PAW DFT in VASP 6.6.1, as the difference of total energies with and without a core hole, corrected on a surface for the hole's periodic images. Each functional takes the same structure, which r²SCAN+rVV10 in our DFT code relaxed, mostly from a learned potential's proposal. Each element's binding energies are tied to one measured line, so the functionals' agreement on their size shows little, and it's their changes between members that test them. The runs have a frozen core, and on our test molecules r²SCAN's 2p shifts of Al, Si, P and S were on average 6 to 7% larger than all-electron PySCF's, by up to 0.6 eV, and some metals' were off by as large a share or more. A small shift whose initial- and final-state parts nearly cancel can be off by a larger one. A member with unlike atoms of an element gives the sort that its note names. Unless the quantity names an element, that atom can be of another element from one member to the next, as the one that binds comes first. Outside metals each face has its own zero, its vacuum level, so a change of binding energy between faces includes that of their potentials, and spectra wouldn't show it as it stands. Members can differ in their site and coverage, and their own records have the known errors."], "members": [{"member": "bare monoclinic HfO₂(001)", "note": "1s of N in aniline, bonded to 2 H and C, and to Hf of the surface; counted from free aniline's N bonded to 2 H and C; its sort is unchecked against measurements", "r²SCAN": 0.49, "HSE06": 0.55, "PBEsol": 0.42}, {"member": "fluorinated monoclinic HfO₂(001), with 7.6 bridging F per nm²", "note": "1s of N in aniline, bonded to 2 H and C, and to Hf of the surface; counted from free aniline's N bonded to 2 H and C; its sort is unchecked against measurements", "r²SCAN": 0.62, "HSE06": 0.7, "PBEsol": 0.56}, {"member": "aminated monoclinic HfO₂(001), with 3.8 bridging NH₂ and 3.8 bridging OH per nm²", "note": "1s of N in aniline, bonded to 2 H and C, and to Hf of the surface; counted from free aniline's N bonded to 2 H and C; its sort is unchecked against measurements", "r²SCAN": -0.84, "HSE06": -0.79, "PBEsol": -0.91}, {"member": "hydroxylated monoclinic HfO₂(001), with 7.6 bridging OH per nm²", "note": "1s of N in aniline, bonded to 2 H and C, and to Hf of the surface; counted from free aniline's N bonded to 2 H and C; its sort is unchecked against measurements", "r²SCAN": -0.33, "HSE06": -0.25, "PBEsol": -0.4}], "agreement": {"margin": 0.1, "all methods": {"on_each_member's_sign": {"agree": 4, "disagree": 0}, "on_each_pair's_order": {"agree": 6, "disagree": 0}}, "HSE06 against r²SCAN": {"on_each_member's_sign": {"agree": 4, "disagree": 0}, "on_each_pair's_order": {"agree": 6, "disagree": 0}, "mean_difference": 0.0675, "mean_absolute_difference_as_percent_of_the_mean_size": 11.8, "mean_absolute_difference_in_changes_between_members_as_percent_of_their_mean_size": 2.1}, "PBEsol against r²SCAN": {"on_each_member's_sign": {"agree": 4, "disagree": 0}, "on_each_pair's_order": {"agree": 6, "disagree": 0}, "mean_difference": -0.0675, "mean_absolute_difference_as_percent_of_the_mean_size": 11.8, "mean_absolute_difference_in_changes_between_members_as_percent_of_their_mean_size": 0.6}}}, {"quantity": "C 1s binding energy from the clean face's vacuum level, in eV", "methods_and_checks": ["Plane-wave PAW DFT in VASP 6.6.1, as the difference of total energies with and without a core hole, corrected on a surface for the hole's periodic images. Each functional takes the same structure, which r²SCAN+rVV10 in our DFT code relaxed, mostly from a learned potential's proposal. Each element's binding energies are tied to one measured line, so the functionals' agreement on their size shows little, and it's their changes between members that test them. The runs have a frozen core, and on our test molecules r²SCAN's 2p shifts of Al, Si, P and S were on average 6 to 7% larger than all-electron PySCF's, by up to 0.6 eV, and some metals' were off by as large a share or more. A small shift whose initial- and final-state parts nearly cancel can be off by a larger one. A member with unlike atoms of an element gives the sort that its note names. Unless the quantity names an element, that atom can be of another element from one member to the next, as the one that binds comes first. Outside metals each face has its own zero, its vacuum level, so a change of binding energy between faces includes that of their potentials, and spectra wouldn't show it as it stands. Members can differ in their site and coverage, and their own records have the known errors."], "members": [{"member": "bare monoclinic HfO₂(001)", "note": "1s of C in aniline, bonded to 2 C and N; its sort is unchecked against measurements", "r²SCAN": 291.5, "HSE06": 291.58, "PBEsol": 291.52}, {"member": "fluorinated monoclinic HfO₂(001), with 7.6 bridging F per nm²", "note": "1s of C in aniline, bonded to 2 C and N; its sort is unchecked against measurements", "r²SCAN": 291.38, "HSE06": 291.46, "PBEsol": 291.39}, {"member": "aminated monoclinic HfO₂(001), with 3.8 bridging NH₂ and 3.8 bridging OH per nm²", "note": "1s of C in aniline, bonded to 2 C and N; its sort is unchecked against measurements", "r²SCAN": 290.64, "HSE06": 290.74, "PBEsol": 290.65}, {"member": "hydroxylated monoclinic HfO₂(001), with 7.6 bridging OH per nm²", "note": "1s of C in aniline, bonded to 2 C and N; its sort is unchecked against measurements", "r²SCAN": 291.11, "HSE06": 291.21, "PBEsol": 291.11}], "agreement": {"margin": 0.1, "all methods": {"on_each_member's_sign": {"agree": 4, "disagree": 0}, "on_each_pair's_order": {"agree": 6, "disagree": 0}}, "HSE06 against r²SCAN": {"on_each_member's_sign": {"agree": 4, "disagree": 0}, "on_each_pair's_order": {"agree": 6, "disagree": 0}, "mean_difference": 0.09, "mean_absolute_difference_as_percent_of_the_mean_size": 0.0, "mean_absolute_difference_in_changes_between_members_as_percent_of_their_mean_size": 2.8}, "PBEsol against r²SCAN": {"on_each_member's_sign": {"agree": 4, "disagree": 0}, "on_each_pair's_order": {"agree": 6, "disagree": 0}, "mean_difference": 0.01, "mean_absolute_difference_as_percent_of_the_mean_size": 0.0, "mean_absolute_difference_in_changes_between_members_as_percent_of_their_mean_size": 2.1}}}, {"quantity": "shift from free aniline's C bonded to N and 2 C, in eV", "methods_and_checks": ["Plane-wave PAW DFT in VASP 6.6.1, as the difference of total energies with and without a core hole, corrected on a surface for the hole's periodic images. Each functional takes the same structure, which r²SCAN+rVV10 in our DFT code relaxed, mostly from a learned potential's proposal. Each element's binding energies are tied to one measured line, so the functionals' agreement on their size shows little, and it's their changes between members that test them. The runs have a frozen core, and on our test molecules r²SCAN's 2p shifts of Al, Si, P and S were on average 6 to 7% larger than all-electron PySCF's, by up to 0.6 eV, and some metals' were off by as large a share or more. A small shift whose initial- and final-state parts nearly cancel can be off by a larger one. A member with unlike atoms of an element gives the sort that its note names. Unless the quantity names an element, that atom can be of another element from one member to the next, as the one that binds comes first. Outside metals each face has its own zero, its vacuum level, so a change of binding energy between faces includes that of their potentials, and spectra wouldn't show it as it stands. Members can differ in their site and coverage, and their own records have the known errors."], "members": [{"member": "bare monoclinic HfO₂(001)", "note": "1s of C in aniline, bonded to 2 C and N; counted from free aniline's C bonded to N and 2 C; its sort is unchecked against measurements", "r²SCAN": 0.17, "HSE06": 0.17, "PBEsol": 0.12}, {"member": "fluorinated monoclinic HfO₂(001), with 7.6 bridging F per nm²", "note": "1s of C in aniline, bonded to 2 C and N; counted from free aniline's C bonded to N and 2 C; its sort is unchecked against measurements", "r²SCAN": 0.04, "HSE06": 0.05, "PBEsol": -0.01}, {"member": "aminated monoclinic HfO₂(001), with 3.8 bridging NH₂ and 3.8 bridging OH per nm²", "note": "1s of C in aniline, bonded to 2 C and N; counted from free aniline's C bonded to N and 2 C; its sort is unchecked against measurements", "r²SCAN": -0.7, "HSE06": -0.67, "PBEsol": -0.75}, {"member": "hydroxylated monoclinic HfO₂(001), with 7.6 bridging OH per nm²", "note": "1s of C in aniline, bonded to 2 C and N; counted from free aniline's C bonded to N and 2 C; its sort is unchecked against measurements", "r²SCAN": -0.23, "HSE06": -0.2, "PBEsol": -0.29}], "agreement": {"margin": 0.1, "all methods": {"on_each_member's_sign": {"agree": 3, "disagree": 0, "too_close_to_tell": 1}, "on_each_pair's_order": {"agree": 6, "disagree": 0}}, "HSE06 against r²SCAN": {"on_each_member's_sign": {"agree": 3, "disagree": 0, "too_close_to_tell": 1}, "on_each_pair's_order": {"agree": 6, "disagree": 0}, "mean_difference": 0.0175, "mean_absolute_difference_as_percent_of_the_mean_size": 6.1, "mean_absolute_difference_in_changes_between_members_as_percent_of_their_mean_size": 3.8}, "PBEsol against r²SCAN": {"on_each_member's_sign": {"agree": 3, "disagree": 0, "too_close_to_tell": 1}, "on_each_pair's_order": {"agree": 6, "disagree": 0}, "mean_difference": -0.0525, "mean_absolute_difference_as_percent_of_the_mean_size": 18.4, "mean_absolute_difference_in_changes_between_members_as_percent_of_their_mean_size": 1.0}}}, {"quantity": "shift from free aniline's C bonded to H and 2 C, in eV", "methods_and_checks": ["Plane-wave PAW DFT in VASP 6.6.1, as the difference of total energies with and without a core hole, corrected on a surface for the hole's periodic images. Each functional takes the same structure, which r²SCAN+rVV10 in our DFT code relaxed, mostly from a learned potential's proposal. Each element's binding energies are tied to one measured line, so the functionals' agreement on their size shows little, and it's their changes between members that test them. The runs have a frozen core, and on our test molecules r²SCAN's 2p shifts of Al, Si, P and S were on average 6 to 7% larger than all-electron PySCF's, by up to 0.6 eV, and some metals' were off by as large a share or more. A small shift whose initial- and final-state parts nearly cancel can be off by a larger one. A member with unlike atoms of an element gives the sort that its note names. Unless the quantity names an element, that atom can be of another element from one member to the next, as the one that binds comes first. Outside metals each face has its own zero, its vacuum level, so a change of binding energy between faces includes that of their potentials, and spectra wouldn't show it as it stands. Members can differ in their site and coverage, and their own records have the known errors."], "members": [{"member": "bare monoclinic HfO₂(001)", "note": "1s of C in aniline, bonded to H and 2 C; counted from free aniline's C bonded to H and 2 C (the one at 290.07 eV in r²SCAN, 1.39 and 1.39 Å from its heavy neighbours); its sort is unchecked against measurements. Of its like atoms that share a line, only the one with the hole gives the shift. They differ in the gas, so a step to another member can include a change of atom.", "r²SCAN": 0.24, "HSE06": 0.24, "PBEsol": 0.19}, {"member": "fluorinated monoclinic HfO₂(001), with 7.6 bridging F per nm²", "note": "1s of C in aniline, bonded to H and 2 C; counted from free aniline's C bonded to H and 2 C (the one at 289.86 eV in r²SCAN, 1.39 and 1.40 Å from its heavy neighbours); its sort is unchecked against measurements. Of its like atoms that share a line, only the one with the hole gives the shift. They differ in the gas, so a step to another member can include a change of atom.", "r²SCAN": 0.28, "HSE06": 0.31, "PBEsol": 0.22}, {"member": "aminated monoclinic HfO₂(001), with 3.8 bridging NH₂ and 3.8 bridging OH per nm²", "note": "1s of C in aniline, bonded to H and 2 C; counted from free aniline's C bonded to H and 2 C (the one at 289.86 eV in r²SCAN, 1.39 and 1.40 Å from its heavy neighbours); its sort is unchecked against measurements. Of its like atoms that share a line, only the one with the hole gives the shift. They differ in the gas, so a step to another member can include a change of atom.", "r²SCAN": -0.42, "HSE06": -0.39, "PBEsol": -0.5}, {"member": "hydroxylated monoclinic HfO₂(001), with 7.6 bridging OH per nm²", "note": "1s of C in aniline, bonded to H and 2 C; counted from free aniline's C bonded to H and 2 C (the one at 289.86 eV in r²SCAN, 1.39 and 1.40 Å from its heavy neighbours); its sort is unchecked against measurements. Of its like atoms that share a line, only the one with the hole gives the shift. They differ in the gas, so a step to another member can include a change of atom.", "r²SCAN": 0.0, "HSE06": 0.04, "PBEsol": -0.08}], "agreement": {"margin": 0.1, "all methods": {"on_each_member's_sign": {"agree": 3, "disagree": 0, "too_close_to_tell": 1}, "on_each_pair's_order": {"agree": 5, "disagree": 0, "too_close_to_tell": 1}}, "HSE06 against r²SCAN": {"on_each_member's_sign": {"agree": 3, "disagree": 0, "too_close_to_tell": 1}, "on_each_pair's_order": {"agree": 5, "disagree": 0, "too_close_to_tell": 1}, "mean_difference": 0.025, "mean_absolute_difference_as_percent_of_the_mean_size": 10.6, "mean_absolute_difference_in_changes_between_members_as_percent_of_their_mean_size": 5.1}, "PBEsol against r²SCAN": {"on_each_member's_sign": {"agree": 3, "disagree": 0, "too_close_to_tell": 1}, "on_each_pair's_order": {"agree": 5, "disagree": 0, "too_close_to_tell": 1}, "mean_difference": -0.0675, "mean_absolute_difference_as_percent_of_the_mean_size": 28.7, "mean_absolute_difference_in_changes_between_members_as_percent_of_their_mean_size": 4.7}}}, {"quantity": "shift from the substrate's own line, of a surface atom that the species has changed, in eV", "methods_and_checks": ["Plane-wave PAW DFT in VASP 6.6.1, as the difference of total energies with and without a core hole, corrected on a surface for the hole's periodic images. Each functional takes the same structure, which r²SCAN+rVV10 in our DFT code relaxed, mostly from a learned potential's proposal. Each element's binding energies are tied to one measured line, so the functionals' agreement on their size shows little, and it's their changes between members that test them. The runs have a frozen core, and on our test molecules r²SCAN's 2p shifts of Al, Si, P and S were on average 6 to 7% larger than all-electron PySCF's, by up to 0.6 eV, and some metals' were off by as large a share or more. A small shift whose initial- and final-state parts nearly cancel can be off by a larger one. A member with unlike atoms of an element gives the sort that its note names. Unless the quantity names an element, that atom can be of another element from one member to the next, as the one that binds comes first. Outside metals each face has its own zero, its vacuum level, so a change of binding energy between faces includes that of their potentials, and spectra wouldn't show it as it stands. Members can differ in their site and coverage, and their own records have the known errors."], "members": [{"member": "bare monoclinic HfO₂(001)", "note": "4f7/2 of surface Hf bonded to 5 O, and to N of the species; its sort is unchecked against measurements", "r²SCAN": -0.05, "HSE06": -0.03, "PBEsol": -0.04}, {"member": "fluorinated monoclinic HfO₂(001), with 7.6 bridging F per nm²", "note": "4f7/2 of surface Hf bonded to 4 O and 2 F, and to N of the species; its sort is unchecked against measurements", "r²SCAN": -0.04, "HSE06": -0.04, "PBEsol": -0.03}, {"member": "aminated monoclinic HfO₂(001), with 3.8 bridging NH₂ and 3.8 bridging OH per nm²", "note": "4f7/2 of surface Hf bonded to 5 O and N, and to N of the species; its sort is unchecked against measurements", "r²SCAN": -0.23, "HSE06": -0.22, "PBEsol": -0.22}, {"member": "hydroxylated monoclinic HfO₂(001), with 7.6 bridging OH per nm²", "note": "4f7/2 of surface Hf bonded to 6 O, and to N of the species; its sort is unchecked against measurements", "r²SCAN": -0.12, "HSE06": -0.13, "PBEsol": -0.12}], "agreement": {"margin": 0.1, "all methods": {"on_each_member's_sign": {"agree": 2, "disagree": 0, "too_close_to_tell": 2}, "on_each_pair's_order": {"agree": 2, "disagree": 0, "too_close_to_tell": 4}}, "HSE06 against r²SCAN": {"on_each_member's_sign": {"agree": 2, "disagree": 0, "too_close_to_tell": 2}, "on_each_pair's_order": {"agree": 2, "disagree": 0, "too_close_to_tell": 4}, "mean_difference": 0.005, "mean_absolute_difference_as_percent_of_the_mean_size": 9.1, "mean_absolute_difference_in_changes_between_members_as_percent_of_their_mean_size": 15.6}, "PBEsol against r²SCAN": {"on_each_member's_sign": {"agree": 2, "disagree": 0, "too_close_to_tell": 2}, "on_each_pair's_order": {"agree": 2, "disagree": 0, "too_close_to_tell": 4}, "mean_difference": 0.0075, "mean_absolute_difference_as_percent_of_the_mean_size": 6.8, "mean_absolute_difference_in_changes_between_members_as_percent_of_their_mean_size": 4.7}}}]}